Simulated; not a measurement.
{"formula": "Y4ZrN5", "space_group": "I4/m", "property": "electron–phonon coupling and superconductivity", "method": {"name": "Harmonic phonons and their coupling to the electrons by linear response in r²SCAN, without spin–orbit coupling, and then the isotropic Eliashberg equations, with an assumed μ* of 0.13, the conventional value (arXiv:cond-mat/9604124), which we take at the phonons' root mean square energy", "program": "dft", "known_error": "In our tests on 39 superconductors it gave 0.3 to 5.5 times the measured transition temperature, and typically 1.3 times, on 20 its λ was typically 1.5 times the value inferred from experiment, and a few metals that hardly superconduct, or don't, got transitions of up to 12 K."}, "notes": ["The mesh of phonons stands for a supercell 14 Å wide. The electrons' smearing of 0.4 eV, with which the phonons were calculated, can hide a weak charge-density wave. For the sums over the Fermi surface, the phonons and their coupling were interpolated onto a much denser mesh.", "A transition temperature of zero means that none was found down to 0.1 K.", "Our own script gets the gap at 0 K, which is Δ and not 2Δ, from the isotropic transition by Mitrović's fit, the coherence length from that gap, and the penetration depth from λ and the plasma energy, as means over directions for a crystal without defects."], "caution": "Some of these results are doubtful; see the notes after them.", "structure": {"cell": {"a": 7.617, "c": 4.824}, "sites": [["Y", "8h", 0.2008, 0.3996, 0], ["Zr", "2a", 0, 0, 0], ["N", "2b", 0, 0, 0.5], ["N", "8h", 0.0953, 0.7132, 0]], "relaxed_in": "r²SCAN", "starting_structure": "a calculated one from the Alexandria database"}, "values": {"electron_phonon_coupling_lambda": 0.35, "lambda_by_the_element_that_moves": {"Y": 0.11, "Zr": 0.05, "N": 0.2}, "three_lowest_branches_share_of_lambda_percent": 17, "most_strongly_coupled_share_of_the_zone_that_gives_half_of_lambda_percent": 39, "superconducting_temperature_K": 0.2, "superconducting_temperature_at_other_mu_star_K": {"0.10": 0.65, "0.16": 0}, "superconducting_temperature_anisotropic_K": 0.3, "superconducting_temperature_by_mcmillans_formula_K": 0.25, "superconducting_temperature_by_allen_and_dynes_formula_K": 0.25, "superconducting_gap_meV": 0.031, "london_penetration_depth_nm": 57, "coherence_length_nm": 3900, "sommerfeld_coefficient_with_phonon_enhancement_mJ_per_K2_per_mol_of_formula_units": 4.6, "states_of_both_spins_at_fermi_level_per_eV_per_atom": 0.14, "plasma_energy_eV": 4.0, "root_mean_square_fermi_speed_1e6_m_per_s": 0.78, "coupling_weighted_logarithmic_mean_phonon_energy_meV": 33, "coupling_weighted_root_mean_square_phonon_energy_meV": 42, "lambda_times_mean_square_phonon_energy_meV2": 610, "phonon_energy_below_which_half_of_lambda_lies_meV": 42, "highest_phonon_energy_meV": 71}, "ground_state": {"method": "r²SCAN", "program": "dft", "energy_above_hull_meV_per_atom": 9, "magnetic_order": "none"}, "notes_on_the_results": {"notes": ["The anisotropic transition temperature is from equations that let the gap vary over the Fermi surface, and follow the density of states away from the Fermi level. At a quarter of that temperature, the middle 90% of the states at the Fermi level have gaps of 0.011 to 0.052 meV, a spread of 112% of their mean. With a transition under 1 K, that spread is unsure, and isn't among the values.", "With an eighth of the points on the mesh for the Fermi surface, λ comes out within 1%, and the transition within 0.1 K. The full mesh's density of states is within 3% of the converged one. The phonons' own mesh wasn't refined. The phonons were calculated directly at none of the wavevectors that would double the primitive cell, so an instability there could be missed.", "A run warned that the anisotropic equations gave gaps of both signs. An assumed μ* can then stand for too little repulsion, so their transition temperature may be too high."]}, "run_times": {"this_property": ["r²SCAN single point, 2 runs (10 atoms): 5 s (81 k-points) and 16 s (640 k-points) on 4 vCPUs (Intel Xeon 6975P-C).", "r²SCAN relaxation (10 atoms, 256 k-points, 4 steps): 13 s on 4 vCPUs (Intel Xeon 6975P-C).", "r²SCAN DFPT electron–phonon coupling with its ground state, Boltzmann resistivity and Eliashberg equations (10 atoms, 6×6×6 k-mesh, 3×3×3 q-mesh, 18×18×18 fine k- and q-mesh): 10 min on 60 vCPUs (Intel Xeon).", "Together these used 10 vCPU-hours."]}}